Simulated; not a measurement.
{"material": "amorphous SiO₂/largely crystalline HfO₂ with an oxide layer of 75% Gd and 25% Ra", "family": "dipole layers between amorphous silica and largely crystalline hafnia", "design": {"dopant": "Gd", "codopant": "Ra", "share": 25}, "added_cations_1e14_per_cm2": {"Gd": 5.44, "Ra": 1.81}, "method": "Learned potentials made this structure. NEP89 quenched the two films, and PET-MAD relaxed them, and then, with every mass set to 25 u, melted the middle of the stack at 5000 K, held it at 3200 K for 4.5 ps, cooled it to 1400 K in 9 ps and then to 100 K, and relaxed it. r²SCAN in VASP at 420 eV (PAW, Γ point, dipole correction) then relaxed it for up to 12 steps, towards 0.12 eV/Å. Atoms tagged 0 stayed where the potentials put them, and those tagged 2 moved as one body. A threshold shift is the vacuum step of a blank, which is the same stack with a layer of HfO₂, less this stack's. The learned potential is poor for open 4f shells, so it melted Y in place of Gd, and only the DFT relaxation tells the two apart. There Gd is trivalent, with its 4f electrons held in the core, so their levels are left out of the gap. Our DFT code has no PAW file of Eu, Gd or Yb with 4f in the core, so VASP calculated these cells. The undoped ones are our DFT code's.", "check_against_measurements": "This method missed its check: for six elements, differences between mean shifts were 0.32 V off, where 0.25 was allowed and predicting no change gives 0.44. That supports a large change's direction, and not its size. The other quantities are unchecked. Measured with Gd alone, in other stacks: about −0.35 V from a cap of unknown dose, though +0.11 V without the gate's silicon overlayer (Caraveo-Frescas et al., Applied Physics Letters, 2012). No measured shift was compared for Ra.", "limits": "There is no silicon channel, gate metal or fixed charge, and the layer was put at the interface by hand. The potentials have no explicit long-range electrostatics. PET-MAD's energies favour large dipoles more than r²SCAN's do, so it probably exaggerates differences between layers. The slab's free faces can set its gap. The melt's height is fixed by an assumed volume for each oxide, which the added thickness mostly repeats.", "note": "This is one small glass. Its step scatters from glass to glass by 0.6 to 1.2 V, depending on the layer, so only the mean of many is a prediction. A state's shares are of its weight inside VASP's PAW spheres, and another division would give other shares.", "zero_of_the_shifts": "The blank only adds HfO₂ to HfO₂, which should shift nothing, yet its vacuum step lies 0.26 ± 0.05 V from that of the stack with no layer, for an unknown cause. So the zero of these shifts is unsure by about that much, and those from the blank were mostly more negative than the measured ones.", "threshold_shift_of_all_cells_V": {"mean": -0.665, "standard_error": 0.073, "cells": 128, "mean_from_the_stack_with_no_layer": -0.4}, "r2SCAN": {"vacuum_step_hafnia_less_silica_eV": 0.137, "slab_gap_eV": 3.822, "highest_filled_state_shares": {"Si": 0.0, "O": 0.91, "Hf": 0.02, "Gd": 0.07, "Ra": 0.0}, "lowest_empty_state_shares": {"Si": 0.38, "O": 0.51, "Hf": 0.02, "Gd": 0.09, "Ra": 0.0}, "threshold_shift_V": -1.916, "largest_force_left_eV_per_angstrom": 0.317, "dopants": {"Gd": {"effective_coordination_number": 5.09, "oxygen_bond_angstrom": 2.281, "share_of_its_oxygens_on_Si": 0.33, "share_of_its_oxygens_on_Hf": 0.62}, "Ra": {"effective_coordination_number": 8.0, "oxygen_bond_angstrom": 2.899, "share_of_its_oxygens_on_Si": 0.0, "share_of_its_oxygens_on_Hf": 0.94}}, "Si_O_Si_bridges": 43, "oxygens_on_one_Si": 10, "O_O_bonds": 0}, "structure_from_the_learned_potentials": {"cell_angstrom": [10.5, 10.5, 29.0], "elements": "Si O O Si O O O O O O O O O O Si O O O O Si O Si O Si O O O Si O O Si O Si Si O O O O O Si O O Si Si Si Si Si O O O O O O Si Si O O O Si Si Si Si O O O O O O Si Si O O O O O Hf O O Hf Hf O O O Hf Hf O Hf O Hf O O Hf O O O O O O O O O O Hf Hf O Hf O Hf Hf Hf O O Hf O O O O O O O O Hf O O O O O O Hf O O Hf O Hf Hf O Hf O Hf Hf Hf O O O Gd O Gd O Ra Ra Gd O O O O O Gd O O Gd O O Gd", "tags": "0110000011001011011111110101001001100110111010111110011011000011000001101222211212122212221112222212212111211111211122111211212112221111222121221111111111111111111", "positions_angstrom": [[5.218, 5.362, 7.847], [1.309, 6.022, 11.637], [8.082, 3.99, 9.233], [4.324, 3.213, 5.958], [1.137, 1.319, 5.774], [6.629, 0.207, 5.977], [0.399, 10.289, 7.928], [4.559, 6.758, 7.288], [3.404, 3.392, 9.792], [2.534, 1.45, 11.681], [2.836, 3.386, 5.316], [2.194, 7.564, 6.504], [0.796, 7.958, 9.749], [7.838, 1.337, 8.094], [1.96, 3.692, 9.088], [9.769, 5.765, 9.986], [4.456, 1.588, 6.087], [8.859, 9.067, 9.41], [7.717, 6.717, 8.782], [8.921, 1.422, 12.104], [5.301, 5.192, 9.459], [4.707, 9.594, 9.239], [4.296, 10.28, 10.643], [5.104, 3.01, 13.195], [0.028, 6.51, 5.356], [8.407, 8.072, 13.638], [10.154, 7.907, 7.509], [0.807, 6.325, 10.118], [5.563, 3.87, 5.082], [4.366, 4.037, 7.381], [1.181, 2.31, 11.604], [4.326, 9.26, 6.136], [7.028, 4.199, 5.784], [8.729, 5.442, 8.775], [0.084, 2.868, 16.104], [3.38, 8.829, 8.5], [7.637, 2.713, 5.992], [6.066, 8.679, 9.424], [4.873, 1.444, 12.761], [1.472, 2.885, 6.053], [1.466, 5.481, 14.366], [7.554, 7.517, 11.208], [7.559, 8.069, 9.693], [0.607, 7.782, 6.186], [0.765, 5.136, 12.946], [0.201, 0.11, 6.307], [7.182, 7.457, 12.782], [5.298, 3.789, 11.701], [10.5, 1.206, 11.791], [6.526, 3.368, 13.926], [6.698, 5.975, 13.131], [1.792, 2.91, 7.644], [9.182, 0.542, 5.996], [4.937, 3.72, 10.108], [7.537, 2.417, 9.298], [9.522, 5.233, 7.405], [5.932, 2.601, 9.464], [0.932, 2.99, 10.141], [10.381, 8.952, 8.741], [7.81, 1.194, 6.492], [5.103, 0.162, 6.528], [3.623, 8.076, 7.075], [1.682, 5.326, 9.101], [8.151, 1.99, 10.744], [5.194, 0.178, 8.136], [0.514, 9.245, 5.472], [6.644, 5.122, 7.079], [0.252, 3.848, 5.58], [9.777, 5.136, 5.818], [3.754, 0.456, 12.04], [1.228, 3.505, 12.73], [8.309, 4.967, 5.096], [10.209, 1.711, 19.294], [5.431, 8.491, 22.093], [5.432, 5.772, 21.909], [1.934, 7.026, 23.49], [1.933, 5.773, 21.909], [2.773, 1.546, 16.16], [9.157, 5.984, 19.789], [5.429, 1.771, 23.482], [7.141, 9.598, 20.313], [3.679, 0.478, 23.847], [3.629, 9.327, 20.334], [7.18, 9.609, 22.379], [0.181, 4.364, 22.396], [1.928, 3.246, 22.1], [3.736, 0.328, 17.272], [7.177, 2.918, 23.916], [8.928, 1.771, 23.484], [8.93, 3.249, 22.103], [7.943, 5.317, 15.657], [4.261, 8.832, 14.547], [8.184, 0.128, 12.638], [7.18, 8.173, 23.912], [1.924, 0.522, 21.895], [8.935, 5.777, 21.915], [8.927, 0.524, 21.896], [1.933, 8.493, 22.092], [3.616, 4.688, 20.222], [0.178, 2.918, 23.918], [5.429, 0.52, 21.894], [4.058, 3.716, 14.194], [3.68, 4.361, 22.389], [1.713, 1.241, 19.78], [8.012, 0.733, 15.468], [6.956, 10.26, 17.054], [3.682, 8.174, 23.911], [1.966, 5.17, 19.362], [8.764, 6.854, 16.672], [10.284, 3.385, 18.058], [5.383, 9.469, 18.197], [0.484, 7.023, 19.888], [5.431, 7.025, 23.491], [5.569, 10.093, 15.358], [5.658, 1.329, 17.605], [3.726, 1.254, 19.277], [7.177, 0.476, 23.851], [3.684, 5.729, 23.864], [5.55, 4.863, 17.293], [8.092, 7.167, 18.538], [1.974, 4.892, 17.23], [3.682, 9.609, 22.375], [7.435, 4.75, 20.103], [0.101, 4.466, 20.18], [7.182, 5.73, 23.869], [1.917, 10.23, 18.357], [8.932, 8.496, 22.101], [0.265, 9.861, 20.288], [8.762, 0.402, 19.813], [5.431, 3.245, 22.097], [0.189, 5.73, 23.872], [1.927, 1.771, 23.483], [7.089, 1.585, 19.824], [5.488, 0.318, 19.781], [7.408, 9.713, 14.222], [4.138, 6.922, 15.1], [0.182, 9.611, 22.377], [0.176, 0.476, 23.852], [8.934, 7.028, 23.497], [1.822, 8.529, 19.707], [7.18, 4.363, 22.394], [7.586, 8.54, 16.061], [3.678, 2.919, 23.912], [0.186, 8.174, 23.911], [7.893, 4.397, 12.209], [5.969, 8.526, 13.215], [6.505, 3.4, 18.564], [2.694, 7.108, 18.545], [0.29, 10.328, 16.051], [5.443, 6.872, 19.324], [2.105, 6.856, 16.282], [9.727, 5.322, 17.906], [8.35, 2.927, 17.556], [3.32, 9.81, 13.08], [2.998, 9.199, 16.086], [1.724, 3.029, 18.9], [2.155, 3.529, 15.468], [0.067, 7.665, 16.326], [8.875, 2.643, 13.15], [5.685, 5.284, 15.215], [8.698, 10.213, 17.974], [9.668, 5.218, 12.911], [8.433, 3.049, 15.358]]}, "structure_after_r2SCAN": {"cell_angstrom": [10.5, 10.5, 29.0], "elements": "Si O O Si O O O O O O O O O O Si O O O O Si O Si O Si O O O Si O O Si O Si Si O O O O O Si O O Si Si Si Si Si O O O O O O Si Si O O O Si Si Si Si O O O O O O Si Si O O O O O Hf O O Hf Hf O O O Hf Hf O Hf O Hf O O Hf O O O O O O O O O O Hf Hf O Hf O Hf Hf Hf O O Hf O O O O O O O O Hf O O O O O O Hf O O Hf O Hf Hf O Hf O Hf Hf Hf O O O Gd O Gd O Ra Ra Gd O O O O O Gd O O Gd O O Gd", "tags": "0110000011001011011111110101001001100110111010111110011011000011000001101222211212122212221112222212212111211111211122111211212112221111222121221111111111111111111", "positions_angstrom": [[5.218, 5.362, 7.847], [1.288, 5.988, 11.583], [8.047, 4.014, 9.205], [4.324, 3.213, 5.958], [1.137, 1.319, 5.774], [6.629, 0.207, 5.977], [0.399, 10.289, 7.928], [4.559, 6.758, 7.288], [3.348, 3.43, 9.752], [2.474, 1.423, 11.538], [2.836, 3.386, 5.316], [2.194, 7.564, 6.504], [0.784, 7.974, 9.749], [7.838, 1.337, 8.094], [1.912, 3.729, 9.064], [9.737, 5.797, 9.948], [4.456, 1.588, 6.087], [8.844, 9.089, 9.344], [7.712, 6.748, 8.669], [8.874, 1.336, 11.998], [5.28, 5.206, 9.451], [4.71, 9.585, 9.224], [4.298, 10.29, 10.59], [5.05, 2.948, 13.115], [0.028, 6.51, 5.356], [8.364, 7.935, 13.521], [10.154, 7.907, 7.509], [0.778, 6.337, 10.092], [5.563, 3.87, 5.082], [4.366, 4.037, 7.381], [1.119, 2.277, 11.506], [4.326, 9.26, 6.136], [7.028, 4.199, 5.784], [8.699, 5.464, 8.75], [-0.001, 2.831, 16.068], [3.38, 8.829, 8.5], [7.637, 2.713, 5.992], [6.063, 8.67, 9.366], [4.802, 1.391, 12.684], [1.472, 2.885, 6.053], [1.428, 5.443, 14.272], [7.59, 7.467, 11.082], [7.559, 8.077, 9.614], [0.607, 7.782, 6.186], [0.728, 5.081, 12.873], [0.201, 0.11, 6.307], [7.144, 7.376, 12.634], [5.23, 3.723, 11.627], [10.447, 1.156, 11.611], [6.493, 3.32, 13.774], [6.618, 5.898, 12.901], [1.792, 2.91, 7.644], [9.182, 0.542, 5.996], [4.887, 3.718, 10.058], [7.49, 2.438, 9.257], [9.522, 5.233, 7.405], [5.884, 2.634, 9.349], [0.859, 3.024, 10.073], [10.381, 8.952, 8.741], [7.81, 1.194, 6.492], [5.103, 0.162, 6.528], [3.623, 8.076, 7.075], [1.636, 5.359, 9.036], [8.068, 2.004, 10.695], [5.194, 0.178, 8.136], [0.514, 9.245, 5.472], [6.644, 5.122, 7.079], [0.252, 3.848, 5.58], [9.777, 5.136, 5.818], [3.68, 0.438, 11.953], [1.173, 3.452, 12.638], [8.309, 4.967, 5.096], [10.153, 1.633, 19.28], [5.396, 8.389, 21.815], [5.397, 5.67, 21.631], [1.899, 6.924, 23.212], [1.898, 5.671, 21.631], [2.666, 1.42, 15.856], [9.128, 5.93, 19.526], [5.394, 1.669, 23.204], [7.124, 9.428, 20.07], [3.644, 0.376, 23.569], [3.63, 9.256, 20.066], [7.145, 9.507, 22.101], [0.146, 4.262, 22.118], [1.893, 3.144, 21.822], [3.744, 0.333, 16.998], [7.143, 2.816, 23.638], [8.893, 1.669, 23.206], [8.896, 3.147, 21.825], [7.873, 5.388, 15.464], [4.271, 8.808, 14.335], [8.169, -0.004, 12.43], [7.145, 8.071, 23.634], [1.889, 0.421, 21.617], [8.9, 5.675, 21.637], [8.893, 0.422, 21.618], [1.898, 8.391, 21.814], [3.576, 4.542, 19.95], [0.144, 2.816, 23.64], [5.394, 0.418, 21.616], [3.998, 3.662, 14.084], [3.646, 4.259, 22.111], [1.704, 1.222, 19.509], [7.999, 0.749, 15.183], [6.971, 10.502, 16.805], [3.647, 8.073, 23.633], [1.95, 5.136, 19.101], [8.729, 6.898, 16.466], [10.068, 3.269, 18.02], [5.397, 9.549, 17.876], [0.468, 6.936, 19.615], [5.397, 6.923, 23.213], [5.604, 10.037, 15.104], [5.508, 1.461, 16.999], [3.779, 1.229, 19.029], [7.143, 0.374, 23.573], [3.649, 5.628, 23.586], [5.483, 4.884, 17.112], [8.107, 7.152, 18.344], [2.095, 4.959, 17.061], [3.647, 9.507, 22.097], [7.418, 4.652, 19.857], [0.078, 4.375, 19.909], [7.147, 5.628, 23.591], [1.904, 10.212, 18.162], [8.897, 8.394, 21.823], [0.18, 9.699, 20.022], [8.772, 0.163, 19.537], [5.396, 3.143, 21.819], [0.154, 5.628, 23.594], [1.893, 1.669, 23.205], [7.014, 1.288, 19.311], [5.411, 0.115, 19.583], [7.405, 9.618, 14.083], [4.119, 6.92, 14.829], [0.148, 9.509, 22.099], [0.141, 0.374, 23.574], [8.899, 6.926, 23.219], [1.793, 8.475, 19.468], [7.146, 4.261, 22.116], [7.631, 8.638, 15.916], [3.644, 2.817, 23.634], [0.151, 8.072, 23.633], [7.866, 4.304, 12.048], [5.955, 8.473, 13.014], [6.223, 3.339, 18.41], [2.699, 7.078, 18.383], [0.288, 10.352, 15.806], [5.435, 6.886, 19.125], [2.107, 6.901, 16.061], [9.661, 5.239, 17.668], [8.177, 2.856, 17.419], [3.225, 9.753, 12.926], [3.041, 9.166, 15.888], [1.645, 2.91, 18.504], [2.095, 3.486, 15.455], [0.036, 7.65, 16.154], [8.865, 2.552, 13.04], [5.599, 5.253, 15.028], [8.761, 10.241, 17.653], [9.632, 5.146, 12.819], [8.398, 3.11, 15.244]]}, "run_times": ["melt and quench of 2 cells with the learned potential PET-MAD, 64 runs (163 atoms): 2,218 to 5,334 s each on 4 vCPUs (AMD EPYC, Intel Xeon).", "r²SCAN relaxation in VASP, 128 runs (163 atoms): 1,166 to 4,806 s each on 16 vCPUs (AMD EPYC, Intel Xeon).", "HSE06 single point in VASP, 4 runs (163 atoms): 1,309 to 2,585 s each on 16 vCPUs (AMD EPYC, Intel Xeon)."]}